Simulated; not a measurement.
{"series": "Ir adatoms at steps of Re", "what_changes": "the step", "about": "These values are gathered from the members' own records, and the series may have further members that aren't given here. A pair of members is compared in the methods that have both. The methods disagree on it if two put it in opposite orders, each by more than any stated margin, and it's otherwise too close to tell if one is within that margin. Signs are counted likewise. A percentage is null where the mean size is within the margin. Agreement between methods doesn't show that they're right.", "quantities": [{"quantity": "barrier for hopping along the step's foot, in eV", "methods_and_checks": ["Plane-wave PAW in the DFT code. Sites and paths were searched on a learned potential that was corrected to each member's first method, and were converged in every semilocal one, while any hybrid's values are single points. The steps lie only four to six rows apart, and wider terraces weren't tried. That, the slab's thinness and its k-mesh can each move a small value by a large part of itself. A barrier for hopping is the highest saddle on the lowest route that was found from the adatom's lowest site to a copy of it, less that site's energy. Against 5 measured barriers along steps, r²SCAN+rVV10's median error is 35% (0.27 eV), and against 10 measured Ehrlich–Schwoebel barriers it is 0.15 eV (120% of their mean size), with 0.68 eV the worst. PBEsol's are 39% and 136%, and RPBE's 30% and 98%. Always guessing the median measured value would err by 18% and 0.05 eV (44%), so both miss our marks. It was noticed afterwards that one measured descent probably counts from a trap at the step's brink. Counted so, r²SCAN+rVV10's median error falls to 0.10 eV (85%), which still misses. Real steps have kinks, at which descent can be easier."], "members": [{"member": "a B step (with a triangular microfacet) of Re(0001)", "r²SCAN+rVV10": 0.798, "PBEsol": 0.83, "RPBE": 0.713}, {"member": "an A step (with a square microfacet) of Re(0001)", "r²SCAN+rVV10": 1.383, "PBEsol": 1.402, "RPBE": 1.316}], "agreement": {"margin": 0.02, "all methods": {"on_each_member's_sign": {"agree": 2, "disagree": 0}, "on_each_pair's_order": {"agree": 1, "disagree": 0}}, "PBEsol against r²SCAN+rVV10": {"on_each_member's_sign": {"agree": 2, "disagree": 0}, "on_each_pair's_order": {"agree": 1, "disagree": 0}, "mean_difference": 0.0255, "mean_absolute_difference_as_percent_of_the_mean_size": 2.3, "mean_absolute_difference_in_changes_between_members_as_percent_of_their_mean_size": 2.2}, "RPBE against r²SCAN+rVV10": {"on_each_member's_sign": {"agree": 2, "disagree": 0}, "on_each_pair's_order": {"agree": 1, "disagree": 0}, "mean_difference": -0.076, "mean_absolute_difference_as_percent_of_the_mean_size": 7.0, "mean_absolute_difference_in_changes_between_members_as_percent_of_their_mean_size": 3.1}}}, {"quantity": "Ehrlich–Schwoebel barrier, by a hop, in eV", "methods_and_checks": ["Plane-wave PAW in the DFT code. Sites and paths were searched on a learned potential that was corrected to each member's first method, and were converged in every semilocal one, while any hybrid's values are single points. The steps lie only four to six rows apart, and wider terraces weren't tried. That, the slab's thinness and its k-mesh can each move a small value by a large part of itself. An Ehrlich–Schwoebel barrier is the descent's saddle less that of the terrace's hop. Against 5 measured barriers along steps, r²SCAN+rVV10's median error is 35% (0.27 eV), and against 10 measured Ehrlich–Schwoebel barriers it is 0.15 eV (120% of their mean size), with 0.68 eV the worst. PBEsol's are 39% and 136%, and RPBE's 30% and 98%. Always guessing the median measured value would err by 18% and 0.05 eV (44%), so both miss our marks. It was noticed afterwards that one measured descent probably counts from a trap at the step's brink. Counted so, r²SCAN+rVV10's median error falls to 0.10 eV (85%), which still misses. Real steps have kinks, at which descent can be easier."], "members": [{"member": "a B step (with a triangular microfacet) of Re(0001)", "r²SCAN+rVV10": -0.027, "PBEsol": -0.006, "RPBE": -0.038}, {"member": "an A step (with a square microfacet) of Re(0001)", "r²SCAN+rVV10": 0.088, "PBEsol": 0.148, "RPBE": -0.034}], "agreement": {"margin": 0.02, "all methods": {"on_each_member's_sign": {"agree": 0, "disagree": 1, "too_close_to_tell": 1}, "on_each_pair's_order": {"agree": 0, "disagree": 0, "too_close_to_tell": 1}}, "PBEsol against r²SCAN+rVV10": {"on_each_member's_sign": {"agree": 1, "disagree": 0, "too_close_to_tell": 1}, "on_each_pair's_order": {"agree": 1, "disagree": 0}, "mean_difference": 0.0405, "mean_absolute_difference_as_percent_of_the_mean_size": 70.4, "mean_absolute_difference_in_changes_between_members_as_percent_of_their_mean_size": 33.9}, "RPBE against r²SCAN+rVV10": {"on_each_member's_sign": {"agree": 1, "disagree": 1}, "on_each_pair's_order": {"agree": 0, "disagree": 0, "too_close_to_tell": 1}, "mean_difference": -0.0665, "mean_absolute_difference_as_percent_of_the_mean_size": 115.7, "mean_absolute_difference_in_changes_between_members_as_percent_of_their_mean_size": 96.5}}}, {"quantity": "Ehrlich–Schwoebel barrier, by exchange, in eV", "methods_and_checks": ["Plane-wave PAW in the DFT code. Sites and paths were searched on a learned potential that was corrected to each member's first method, and were converged in every semilocal one, while any hybrid's values are single points. The steps lie only four to six rows apart, and wider terraces weren't tried. That, the slab's thinness and its k-mesh can each move a small value by a large part of itself. An Ehrlich–Schwoebel barrier is the descent's saddle less that of the terrace's hop. Against 5 measured barriers along steps, r²SCAN+rVV10's median error is 35% (0.27 eV), and against 10 measured Ehrlich–Schwoebel barriers it is 0.15 eV (120% of their mean size), with 0.68 eV the worst. PBEsol's are 39% and 136%, and RPBE's 30% and 98%. Always guessing the median measured value would err by 18% and 0.05 eV (44%), so both miss our marks. It was noticed afterwards that one measured descent probably counts from a trap at the step's brink. Counted so, r²SCAN+rVV10's median error falls to 0.10 eV (85%), which still misses. Real steps have kinks, at which descent can be easier."], "members": [{"member": "a B step (with a triangular microfacet) of Re(0001)", "r²SCAN+rVV10": -0.007, "PBEsol": 0.044, "RPBE": 0.076}, {"member": "an A step (with a square microfacet) of Re(0001)", "r²SCAN+rVV10": -0.236, "PBEsol": -0.208, "RPBE": -0.093}], "agreement": {"margin": 0.02, "all methods": {"on_each_member's_sign": {"agree": 1, "disagree": 0, "too_close_to_tell": 1}, "on_each_pair's_order": {"agree": 1, "disagree": 0}}, "PBEsol against r²SCAN+rVV10": {"on_each_member's_sign": {"agree": 1, "disagree": 0, "too_close_to_tell": 1}, "on_each_pair's_order": {"agree": 1, "disagree": 0}, "mean_difference": 0.0395, "mean_absolute_difference_as_percent_of_the_mean_size": 32.5, "mean_absolute_difference_in_changes_between_members_as_percent_of_their_mean_size": 10.0}, "RPBE against r²SCAN+rVV10": {"on_each_member's_sign": {"agree": 1, "disagree": 0, "too_close_to_tell": 1}, "on_each_pair's_order": {"agree": 1, "disagree": 0}, "mean_difference": 0.113, "mean_absolute_difference_as_percent_of_the_mean_size": 93.0, "mean_absolute_difference_in_changes_between_members_as_percent_of_their_mean_size": 26.2}}}, {"quantity": "energy at the step's foot, from the terrace, in eV", "methods_and_checks": ["Plane-wave PAW in the DFT code. Sites and paths were searched on a learned potential that was corrected to each member's first method, and were converged in every semilocal one, while any hybrid's values are single points. The steps lie only four to six rows apart, and wider terraces weren't tried. That, the slab's thinness and its k-mesh can each move a small value by a large part of itself. It is negative where the step's foot binds the adatom more strongly than the terrace does. It wasn't checked against measurements."], "members": [{"member": "a B step (with a triangular microfacet) of Re(0001)", "r²SCAN+rVV10": -0.792, "PBEsol": -0.826, "RPBE": -0.574}, {"member": "an A step (with a square microfacet) of Re(0001)", "r²SCAN+rVV10": -1.326, "PBEsol": -1.322, "RPBE": -1.095}], "agreement": {"margin": 0.02, "all methods": {"on_each_member's_sign": {"agree": 2, "disagree": 0}, "on_each_pair's_order": {"agree": 1, "disagree": 0}}, "PBEsol against r²SCAN+rVV10": {"on_each_member's_sign": {"agree": 2, "disagree": 0}, "on_each_pair's_order": {"agree": 1, "disagree": 0}, "mean_difference": -0.015, "mean_absolute_difference_as_percent_of_the_mean_size": 1.8, "mean_absolute_difference_in_changes_between_members_as_percent_of_their_mean_size": 7.1}, "RPBE against r²SCAN+rVV10": {"on_each_member's_sign": {"agree": 2, "disagree": 0}, "on_each_pair's_order": {"agree": 1, "disagree": 0}, "mean_difference": 0.225, "mean_absolute_difference_as_percent_of_the_mean_size": 21.2, "mean_absolute_difference_in_changes_between_members_as_percent_of_their_mean_size": 2.4}}}, {"quantity": "adsorption energy at the step's foot, in eV", "methods_and_checks": ["Plane-wave PAW in the DFT code. Sites and paths were searched on a learned potential that was corrected to each member's first method, and were converged in every semilocal one, while any hybrid's values are single points. The steps lie only four to six rows apart, and wider terraces weren't tried. That, the slab's thinness and its k-mesh can each move a small value by a large part of itself. An adsorption energy is from the clean slab and the free atom, and is negative where the atom binds. Against 26 measured adsorption energies of metal atoms, nearly all on metals, r²SCAN+rVV10's median error is 26% (0.53 eV; always guessing the measured median gives 15%), and it binds too strongly in 21. That misses our mark of 10%."], "members": [{"member": "a B step (with a triangular microfacet) of Re(0001)", "r²SCAN+rVV10": -7.576, "PBEsol": -8.366, "RPBE": -6.681}, {"member": "an A step (with a square microfacet) of Re(0001)", "r²SCAN+rVV10": -8.25, "PBEsol": -8.993, "RPBE": -7.323}], "agreement": {"margin": 0.02, "all methods": {"on_each_member's_sign": {"agree": 2, "disagree": 0}, "on_each_pair's_order": {"agree": 1, "disagree": 0}}, "PBEsol against r²SCAN+rVV10": {"on_each_member's_sign": {"agree": 2, "disagree": 0}, "on_each_pair's_order": {"agree": 1, "disagree": 0}, "mean_difference": -0.767, "mean_absolute_difference_as_percent_of_the_mean_size": 9.7, "mean_absolute_difference_in_changes_between_members_as_percent_of_their_mean_size": 7.0}, "RPBE against r²SCAN+rVV10": {"on_each_member's_sign": {"agree": 2, "disagree": 0}, "on_each_pair's_order": {"agree": 1, "disagree": 0}, "mean_difference": 0.911, "mean_absolute_difference_as_percent_of_the_mean_size": 11.5, "mean_absolute_difference_in_changes_between_members_as_percent_of_their_mean_size": 4.7}}}]}